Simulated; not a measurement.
{"step": "Ir(cod)(Cp)* → Ir(Cp)* + cod*", "covered_by": "CO*, 9 in the cell, or 5.6 a nm²", "abbreviations": {"cod": "1,5-cyclooctadiene, C8H12", "Cp": "cyclopentadienyl, C5H5"}, "face": "Ir(111)", "about": "Part of a network of reactions for the thermal atomic layer deposition of Ir on itself. The slab was cut from the crystal at rev-vdW-DF2's lattice (a = 3.859 Å), and is 11.1 Å thick, with its lowest 67% of atoms held. In rev-vdW-DF2's tests of this slab with Cl, CO and an adatom, a finer k-mesh than the energies' moved an energy of adsorption by up to 0.02 eV (1.0%), a wider cell (where the site was the same) by 0.05 eV (2.3%), and more held layers by 0.06 eV (2.9%), where the percentages are of those energies' mean size.", "method": "Plane-wave PAW DFT in our DFT code. rev-vdW-DF2 made the structures and vibrations, from starts that learned potentials proposed, and r²SCAN+rVV10, optB88-vdW and RPBE are single points on those structures. optB88-vdW is close kin to rev-vdW-DF2, so their agreement shows little. RPBE has no dispersion, so it binds large fragments too weakly, to the slab and to each other. A star marks what is adsorbed. Energies are electronic, with no zero-point energy unless they say so. PET-MAD ran with D3 dispersion. The slab is Ir150, with its lowest 100 atoms held, in a cell of 1.61 nm² by 32.5 Å, with a dipole correction. Its k-mesh is 2×2 shifted for structures and 3×3 shifted for energies, which are extrapolated from a Gaussian smearing of 0.2 eV. Each energy had a search for lower electronic states. rev-vdW-DF2's also tested for a magnet, and the other methods have spin only where it found one. In a bond or a structure the slab's atoms are marked (s) and the layer's (l), and z is from the slab's highest atom under the layer alone. Atoms count as bonded within 1.22 times the sum of their covalent radii plus 0.1 Å, and hollows of different stacking aren't told apart. Wavenumbers are with the slab held still, so by the reduced mass the stretch of a bond to one of its atoms is too low, by up to about half where that atom is much the lighter. The layer is held still too, so the stretch of a heavy atom's bond to one of its light atoms can be several times too low. The layer's copies are spectators, and whatever the equation names is added to them. Every structure has that same count, which stay whole on the slab but are arranged anew, and its energy is taken against the layer alone, as its own search arranged it, which needn't be the lowest way. What is added can squeeze the spectators into the rest of a small cell, which can cost more than on a wide face at this coverage. Only a metal atom that is added, bare or in a complex, may bond to spectators, and not if one of its ligands is their like. Any other bond to one counts as another species, and so as another step. Whether such a layer would form, or last at a process's temperature, isn't tested here. Each reactant and product is at its lowest found, in a cell of its own with the whole layer. But Ir(cod)(Cp)* was sought by landing the free molecule, so a lower form may lie behind a barrier. A path may pass through such a form, and the values still count from the given one.", "the_layer_alone_in_rev-vdW-DF2": {"copies_by_their_bonds": {"C to 1 Ir": 9}}, "search": "The learned potential PET-MAD began 32 scans, tried tops in 48 further arrangements of the spectators, and refined the lowest. DFT tried 2 of its lowest paths, and a lower one may exist. Moves between sites, of the spectators too, are taken to be faster than the step.", "known_errors": ["Against 15 barriers of small molecules on Ru, Rh, Ir and NiAl, derived from measurements (three are those of functionals that match molecular beams, one of them RPBE), the mean absolute error was 0.41 eV (46% of the mean size) in rev-vdW-DF2, 0.50 (55%) in r²SCAN+rVV10, 0.35 (39%) in optB88-vdW and 0.16 (18%) in RPBE. On average rev-vdW-DF2 put the 7 from the gas 0.56 eV (77%) too low, the 5 splittings on the surface 0.29 eV (31%) too low and the 3 recombinations 0.28 eV (22%) too high. In rev-vdW-DF2, 29 differences between them of over 0.2 eV (0.87 on average) were 58% off, and 86% had the right sign. So rev-vdW-DF2 missed our pass mark (0.2 eV and 25%, with differences under 50% off and 85% right in sign). RPBE met it. Trends between faces are barely tested. No measured case had a halogen, a precursor or a large ligand, or was on Mo or a silicide.", "In all 26 whole reactions that were checked against tabulated enthalpies (of metal halides, carbonyls and RuO₄), all four methods put the way from the gaseous precursor to the film too far uphill, by a mean 1.6 to 1.9 eV a molecule (47% to 57% of the mean size). Their spread doesn't show this error, and how it's shared among the steps is unknown.", "That check is of clean faces. Among spectators only two values were checked, water's binding among O on Ru and CO's barrier to burning among O on Rh (with 0.44 of a layer, against the measured 0.5), and the mean absolute error was 0.18 eV (20% of the mean size) in rev-vdW-DF2, 0.33 (37%) in r²SCAN+rVV10, 0.18 (21%) in optB88-vdW and 0.27 (30%) in RPBE. These are too few for a pass.", "A lower arrangement may exist. A fragment that is no step's reactant has seldom had such a start.", "Of 161 random states and tops on covered faces, a search twice as long from another seed found one lower by over 0.1 eV for 29 (18%), by 1.12 eV at most, and only a higher one for 25. It found one for 1 of the 2 that had none.", "In 14 random cases with no spin in the narrower cells, VASP's r²SCAN+rVV10 gave the saddles' heights over their two ends within 0.008 eV of this program's on average (1.0% of their mean size), and 0.04 eV at worst."], "outcome": "The top is a saddle that was converged on DFT's forces, with a negative curvature along its mode. DFT relaxations from its two sides gave the structures before and after it. Those could stop at 0.05 eV/Å, so either may be a shelf and no true minimum. It's the highest point of a path of several stages, not all of which DFT followed. The reactants are still whole on both sides of this saddle, so it only changes how they're bound. A further search went on from there towards the products, and its top lies 0.90 eV lower in rev-vdW-DF2.", "top_above_the_reactants_eV": {"covered": {"rev-vdW-DF2": 1.94, "r²SCAN+rVV10": 1.92, "optB88-vdW": 2.04, "RPBE": 3.02, "range": "1.10 eV, 49% of their mean size (0.12 eV without RPBE)"}, "clean": {"rev-vdW-DF2": 1.73, "r²SCAN+rVV10": 1.73, "optB88-vdW": 1.75, "RPBE": 2.17}}, "top_above_the_free_molecule_eV": {"covered": {"rev-vdW-DF2": 0.81, "r²SCAN+rVV10": 0.44, "optB88-vdW": 0.73, "RPBE": 3.96, "range": "3.52 eV, 237% of their mean size (0.37 eV without RPBE)", "signs": "agree"}, "clean": {"rev-vdW-DF2": 0.51, "r²SCAN+rVV10": 0.17, "optB88-vdW": 0.46, "RPBE": 2.67}}, "rise_of_the_top_from_the_clean_face_eV": {"rev-vdW-DF2": 0.3, "r²SCAN+rVV10": 0.27, "optB88-vdW": 0.26, "RPBE": 1.29, "range": "1.03 eV, 194% of their mean size (0.04 eV without RPBE)", "signs": "agree"}, "rates": {"about": "By transition-state theory, at kT/h over the highest in free energy of the top and the two sides, with no tunnelling, diffusion or count of equivalent paths. Where two fragments meet, a constant is per site, and is to be multiplied by both coverages. The adsorbate's atoms vibrate harmonically on a rigid slab, with imaginary modes and those under 50 cm⁻¹ raised to that, which understates the entropy of what is loosely bound. They leave out the layer's own vibrations and the entropy of its arrangements. The products apart have no energy here, so no rise to them is counted.", "°C": [200, 300, 400], "forward": {"rev-vdW-DF2_zero_point_change_to_the_top_eV": -0.16, "rev-vdW-DF2_prefactor_over_the_top_at_300_°C_per_s": "5.3e+12", "log10_rate_constant_per_s": {"rev-vdW-DF2": [-6.4, -3.0, -0.6], "r²SCAN+rVV10": [-6.1, -2.8, -0.4], "optB88-vdW": [-7.5, -3.9, -1.3], "RPBE": [-17.8, -12.4, -8.6], "range": [11.7, 9.6, 8.2], "range_without_RPBE": [1.4, 1.1, 0.9]}}, "from_the_gas": {"about": "Of an ideal gas that is trapped at every collision, and then either leaves or takes this step, on 15 sites a nm². It assumes a free way to where the path begins, which may be a ready hole in the layer, so the real chance may be orders of magnitude lower.", "collisions_per_site_and_s_at_10_Pa": [4200.0, 3800.0, 3500.0], "log10_chance_per_collision_if_the_way_in_is_free": {"rev-vdW-DF2": [-13.1, -11.6, -10.6], "r²SCAN+rVV10": [-9.1, -8.4, -7.8], "optB88-vdW": [-12.1, -10.9, -9.9], "RPBE": [-46.6, -39.3, -34.2], "range": [37.5, 30.9, 26.4], "range_without_RPBE": [4.0, 3.2, 2.8]}}}, "in_rev-vdW-DF2": {"apart": {"Ir(cod)(Cp)*": "C to 1 Ir"}, "along_the_path": {"before": {"eV_against_the_top_on_the_structures_mesh": -1.49, "parting_Ir1–C2_Å": 2.1, "bonded": "C to 1 Ir"}, "top": {"eV_against_the_top_on_the_structures_mesh": 0.0, "parting_Ir1–C2_Å": 2.27, "bonded": "C to 1 Ir (×2)"}, "after": {"eV_against_the_top_on_the_structures_mesh": -0.96, "parting_Ir1–C2_Å": 2.25, "bonded": "Ir to 1 Ir; C to 1 Ir (×2)"}}, "at_the_top": {"bonds_to_the_slab_Å": {"C2–Ir(s)": [2.2], "C4–Ir(s)": [2.13]}, "own_bonds_Å": {"Ir1–C2": 2.27, "Ir1–H3": 1.85, "C2–H3": 1.21, "Ir1–C4": 2.41, "C2–C4": 1.5, "Ir1–H5": 1.85, "C4–H5": 1.23, "C4–C6": 1.53, "C6–C9": 1.53, "C9–C12": 1.5, "C12–C14": 1.36, "C14–C16": 1.49, "C2–C19": 1.53, "C16–C19": 1.55, "Ir1–C22": 2.19, "Ir1–C24": 2.17, "C22–C24": 1.44, "Ir1–C26": 2.2, "C24–C26": 1.43, "Ir1–C28": 2.23, "C26–C28": 1.43, "Ir1–C30": 2.21, "C22–C30": 1.43, "C28–C30": 1.44}, "bader_charge_e": 0.67, "bader_charges_e": {"Ir1": 0.47, "C2": -0.24, "C4": -0.15, "C6": 0.05, "C9": 0.04, "C12": -0.05, "C14": -0.04, "C16": 0.05, "C19": 0.05, "C22": -0.05, "C24": -0.07, "C26": -0.07, "C28": -0.06, "C30": -0.08}, "work_function_eV": {"the_layer_alone": 6.1, "with_it": 4.43}, "wavenumbers_cm-1": "159i 40 50 66 79 86 103 111 142 156 172 190 226 268 284 300 333 341 352 391 421 478 515 535 584 604 672 680 716 748 782 796 809 815 828 840 843 861 866 883 901 905 956 976 978 983 994 998 1035 1041 1045 1079 1103 1117 1147 1168 1186 1203 1210 1233 1248 1279 1291 1311 1327 1329 1333 1341 1383 1387 1399 1403 1410 1420 1464 1582 1880 1981 2883 2913 2929 2952 2968 2978 3001 3017 3027 3040 3059 3094 3138 3149 3157", "to_the_nearest_spectators_Å": ["H20–O(l) 2.57", "H8–O(l) 2.66", "H23–O(l) 2.69"], "structure_Å": "Ir1 0.00 0.00 3.08; C2 1.31 1.50 1.97; H3 0.12 1.35 1.82; C4 2.11 0.23 1.93; H5 1.43 -0.76 2.18; C6 3.40 0.12 2.75; H7 4.10 -0.55 2.22; H8 3.88 1.11 2.74; C9 3.23 -0.44 4.17; H10 3.11 -1.53 4.10; H11 4.18 -0.28 4.72; C12 2.09 0.12 4.96; H13 1.63 -0.57 5.66; C14 1.66 1.41 4.97; H15 0.84 1.67 5.65; C16 2.27 2.54 4.20; H17 2.12 3.48 4.75; H18 3.35 2.40 4.11; C19 1.64 2.74 2.80; H20 0.70 3.30 2.90; H21 2.31 3.40 2.21; C22 -1.59 -1.50 3.10; H23 -1.67 -2.27 2.34; C24 -2.16 -0.17 3.02; H25 -2.77 0.21 2.19; C26 -1.81 0.55 4.21; H27 -2.08 1.58 4.43; C28 -1.03 -0.34 5.02; H29 -0.61 -0.09 5.99; C30 -0.88 -1.59 4.34; H31 -0.33 -2.46 4.68; Ir(s) 1.00 1.98 -0.15; Ir(s) 2.33 -0.34 -0.11; O(l) -1.73 4.10 2.56; O(l) 6.51 1.42 2.95; O(l) -0.51 -4.62 2.96"}}, "notes": ["On the clean face, the reactants are still whole on both sides of the saddle, so it only changes how they're bound.", "In RPBE the reactant lies above the free molecule at this structure, so barriers and rates from that state mean little there."], "run_times": ["a search for a fragment's layers with the learned potential PET-MAD (212 atoms): 5,103 s on 16 vCPUs (AMD EPYC).", "anneals by molecular dynamics, and relaxations with a learned potential, and not DFT (168 atoms): 141 s on one shared H100.", "relaxations with a learned potential, and not DFT (168 atoms): 1 s on one shared H100.", "rev-vdW-DF2 relaxation of a slab in our DFT code, 4 runs (168 atoms): 200 to 463 s each on 16 vCPUs (AMD EPYC, Intel Xeon).", "a run of our DFT code that needed more memory, 3 runs (168 to 199 atoms): 357 to 702 s each on 16 vCPUs (Intel Xeon).", "rev-vdW-DF2 single point on a slab in our DFT code, with a search for lower electronic states, 2 runs (168 atoms): 722 to 909 s each on 32 vCPUs (AMD EPYC, Intel Xeon).", "a search for a fragment's poses with the learned potential PET-MAD (181 atoms): 1,373 s on 16 vCPUs (AMD EPYC).", "a search for a step's saddles with the learned potential PET-MAD, 3 runs (181 to 199 atoms): 6,786 to 11,821 s each on 16 vCPUs (AMD EPYC, Intel Xeon).", "a search for a fragment's poses among spectators with the learned potential PET-MAD (199 atoms): 679 s on 16 vCPUs (AMD EPYC).", "rev-vdW-DF2 search for a saddle and its ends in our DFT code, with the learned potential PET-MAD choosing the steps, 2 runs (199 atoms): 3,243 to 5,612 s each on 16 vCPUs (AMD EPYC, Intel Xeon).", "r²SCAN+rVV10 single point on a slab in our DFT code, with a search for lower electronic states, 2 runs (168 to 199 atoms): 895 to 1,125 s each on 16 vCPUs (AMD EPYC, Intel Xeon).", "optB88-vdW single point on a slab in our DFT code, with a search for lower electronic states, 2 runs (168 to 199 atoms): 353 to 364 s each on 16 vCPUs (Intel Xeon).", "RPBE single point on a slab in our DFT code, with a search for lower electronic states, 2 runs (168 to 199 atoms): 244 to 298 s each on 16 vCPUs (AMD EPYC, Intel Xeon).", "rev-vdW-DF2 single point on a slab in our DFT code, with a search for lower electronic states (168 atoms): 229 s on 16 vCPUs (Intel Xeon).", "a run of our DFT code that needed more memory (199 atoms): 1,790 s on 32 vCPUs (Intel Xeon).", "rev-vdW-DF2 single point on a slab in our DFT code, with a search for lower electronic states (199 atoms): 965 s on 60 vCPUs (AMD EPYC).", "rev-vdW-DF2 force constants of an adsorbate by finite differences in our DFT code, 6 runs (199 atoms): 2,745 to 8,373 s each on 16 vCPUs (Intel Xeon)."]}